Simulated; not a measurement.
{"formula": "Sc4MgIr2Zn", "space_group": "R-3m", "property": "relaxed structure and formation energy", "method": {"name": "r²SCAN", "program": "dft", "known_error": "On alloys and other crystals with few anions or none in our tests, it missed measured formation enthalpies by 0.05 eV per atom and volumes by 1.5% on average. Its competing phases and elements may have used any of our builds. Put on one zero, their energies agreed within 0.13 meV per atom in nine of ten, but about one magnetic run in fifty ended in another state."}, "notes": ["A learned potential took the relaxation's first steps, and DFT finished it. No distortion of lower symmetry was looked for, except any that an order of spins or orbitals brings, so the crystal may be unstable against one.", "The values with spin–orbit coupling rest on a further run, with no atom moved. All the others leave it out.", "The hull is built from a list of measured and predicted phases of these elements, in the same method. Most of those were relaxed by a learned potential and then loosely by DFT, which in a few left the potential's cell as it was.", "In our tests the cohesive energies of 22 transition metals missed by 0.4 eV per atom on average, and a compound carries its elements' errors in proportion.", "The states at the Fermi level are averaged over about 0.1 eV.", "A label such as Sc1 counts that element's sites, in the structure's order.", "The formation energy is relative to hcp Sc (ferromagnetic in r²SCAN, unlike the real metal; the moments lower that metal by about 40 meV per Sc atom), hcp Mg, fcc Ir and hcp Zn.", "Our list of phases has no other structure of this formula, so none was compared."], "values": {"formation_energy_eV_per_atom": -0.696, "energy_above_hull_meV_per_atom": 27, "cohesive_energy_eV_per_atom": 4.89, "band_gap_eV": 0.0, "states_at_fermi_level_per_eV_per_atom": 0.6, "unenhanced_sommerfeld_coefficient_mJ_per_K2_per_mol_of_atoms": 1.42, "density_g_per_cm3": 7.57, "volume_Å3_per_atom": 17.93, "magnetic_order": "none", "formation_energy_with_spin_orbit_eV_per_atom": -0.695, "band_gap_with_spin_orbit_eV": 0.0, "states_at_fermi_level_with_spin_orbit_per_eV_per_atom": 0.61, "dimensions_of_bonding": 3, "is_polar": false, "nearest_neighbours_Å": {"Sc–Zn": 2.8, "Sc–Ir": 2.82, "Sc–Mg": 2.88}, "neighbours": {"Sc1": "3 Zn at 2.83 Å, 4 Ir (1 at 2.85 and 3 at 2.89 Å), 1 Mg at 2.93 Å and 6 Sc (3 at 3.23 and 3 at 3.29 Å)", "Sc2": "1 Zn at 2.80 Å, 4 Ir (3 at 2.82 and 1 at 2.89 Å), 3 Mg at 2.88 Å and 6 Sc (3 at 3.29 and 3 at 3.38 Å)", "Mg": "8 Sc (6 at 2.88 and 2 at 2.93 Å) and 6 Ir at 3.27 Å", "Ir": "8 Sc (3 at 2.82, 1 at 2.85 and 4 at 2.89 Å), 3 Mg at 3.27 Å and 3 Zn at 3.32 Å", "Zn": "8 Sc (2 at 2.80 and 6 at 2.83 Å) and 6 Ir at 3.32 Å"}, "lowest_mixture_of_other_formulas": [{"formula": "Sc4MgIr3", "space_group": "R-3m", "share_of_atoms": 0.506, "formation_energy_eV_per_atom": -0.906, "structure_is_by_analogy": true}, {"formula": "Sc6IrZn5", "space_group": "Cmmm", "share_of_atoms": 0.3, "formation_energy_eV_per_atom": -0.55, "structure_is_from": "Alexandria"}, {"formula": "Sc11Ir4", "space_group": "Fm-3m", "share_of_atoms": 0.132, "formation_energy_eV_per_atom": -0.746, "structure_is_from": "the Materials Project"}, {"formula": "Mg", "share_of_atoms": 0.062}], "energy_above_that_mixture_meV_per_atom": 27}, "structure": {"cell": {"a": 4.656, "c": 22.918}, "sites": [["Sc", "6c", 0, 0, 0.1276], ["Sc", "6c", 0, 0, 0.3779], ["Mg", "3a", 0, 0, 0], ["Ir", "6c", 0, 0, 0.252], ["Zn", "3b", 0, 0, 0.5]], "relaxed_in": "r²SCAN", "before_relaxation": {"source": "a calculated one from the Alexandria database", "space_group": "R-3m", "cell": {"a": 4.679, "c": 23.01}, "sites": [["Sc", "6c", 0, 0, 0.1276], ["Sc", "6c", 0, 0, 0.3776], ["Mg", "3a", 0, 0, 0], ["Ir", "6c", 0, 0, 0.2522], ["Zn", "3b", 0, 0, 0.5]]}}, "notes_on_the_results": {"notes": ["No lower state came from starting with parallel or opposed spins."]}, "run_times": {"relaxation_and_ground_state": ["The learned potential PET-MAD, first guess at the structure, which DFT may not use (8 atoms): 12 s on 4 vCPUs (AMD EPYC).", "r²SCAN single point, 11 runs: from 8 s (8 atoms, 256 k-points, light settings) to 29 s (16 atoms, 128 k-points, spin-polarised, light settings) on 4 vCPUs (AMD EPYC), summing to 3.0 min.", "r²SCAN relaxation (8 atoms, 256 k-points, 5 steps): 16 s on 4 vCPUs (AMD EPYC).", "r²SCAN single point with band energies (8 atoms, 338 k-points, bands at 154 k-points): 21 s on 4 vCPUs (AMD EPYC).", "r²SCAN single point with density of states (8 atoms, 196 k-points, 1,568-point k-mesh for the density of states): 14 s on 4 vCPUs (AMD EPYC).", "r²SCAN+SOC single point with density of states (8 atoms, 196 k-points, 1,568-point k-mesh for the density of states): 17 s on 16 vCPUs (AMD EPYC).", "Together these used 21 vCPU-minutes."]}}